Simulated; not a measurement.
{"formula": "YbAg2", "space_group": "I4/mmm", "property": "orbital make-up of the electronic states", "method": {"name": "r²SCAN, with Löwdin's projections of the states", "program": "our DFT code", "known_error": "In our tests on 61 crystals, our DFT code and VASP agreed within 0.05 eV on a centre and 1 point on a share nine times in ten, but another choice of orbitals often changes a share by 10 to 60% of itself, and typically moves a centre by 0.1 eV, or by 0.3 for an early metal's d and 0.7 for a metal's p."}, "notes": ["Our DFT code projects the states on free atoms' orbitals, made orthogonal by Löwdin's method, and our own script averages over energy, so counts and shares are approximate.", "A shell's centre is the mean energy of the middle 80% of its filled states, over all its element's atoms, and its marks are the means around their 10% and 90% points. Its count includes its share of the bonds, so a formally empty shell has one too.", "Energies are from the Fermi level, and states are counted down to −12 eV, or −17 for Yb 5d. A shell may have gaps between its marks, so its centre is a mean and needn't be a level. Weight in a distant band can pull a mark far out, and the centre too.", "Densities of states are of both spins, and are converged to about 5%, except beside narrow peaks and in dips. Those at the Fermi level are averaged over about 0.1 eV, so beside a steep edge they take in its tail.", "The rest of the states lies in shells that aren't named, such as most elements' outer s, or in no orbital, as between the atoms. Most metals' empty p shells aren't projected on, so their neighbours' counts and shares take in part of that weight.", "The d shell of Yb is wide enough to take in part of the neighbours' states, so its weight in the filled states and at the Fermi level can be too high.", "These states are calculated without spin–orbit coupling, which would split Yb 4f.", "The remaining notes are on the crystal's structure and ground state.", "A real form can lie above another if it is made at high pressure or temperature. DFT can also misrank two forms, as r²SCAN puts rutile above anatase, and hcp Co above bcc.", "r²SCAN binds trivalent Yb too weakly, by about 0.6 eV for each Yb atom beyond its usual error, and divalent YbCl₂ by 0.4, in our tests against measurement. It also puts Yb's filled 4f levels too high, which narrows the gap of a compound of divalent Yb or closes it."], "caution": "The crystal's structure or ground state is in some doubt; see the notes after the results.", "structure": {"cell": {"a": 3.674, "c": 9.452}, "sites": [["Yb", "2a", 0, 0, 0], ["Ag", "4e", 0, 0, 0.3247]], "relaxed_in": "r²SCAN", "starting_structure": "a calculated one from the Materials Project"}, "values": {"filled_shells": {"Yb 5d": {"electrons_per_atom": 2.1, "centre_eV": -2.45, "lower_mark_eV": -5.6, "upper_mark_eV": -0.3}, "Yb 4f": {"electrons_per_atom": 13.7, "centre_eV": -0.42, "lower_mark_eV": -0.6, "upper_mark_eV": -0.2}, "Ag 4d": {"electrons_per_atom": 9.8, "centre_eV": -4.99, "lower_mark_eV": -5.7, "upper_mark_eV": -4.2}}, "states_at_the_fermi_level_per_eV_per_atom": 1.09, "mean_states_per_eV_per_atom_in_ranges_from_the_fermi_level": {"−1.5 to 0 eV": 3.39, "−0.3 to 0 eV": 3.91, "0 to 0.3 eV": 0.68, "0 to 1.5 eV": 0.37}, "shares_at_the_fermi_level_percent": {"Yb 4f": 69, "Yb 5d": 18, "Ag 4d": 2, "the rest": 12}, "states_at_the_fermi_level_per_eV_per_atom_of_its_element": {"Yb 5d": 0.59, "Yb 4f": 2.25, "Ag 4d": 0.026}}, "ground_state": {"method": "r²SCAN", "program": "our DFT code", "energy_above_hull_meV_per_atom": 34, "magnetic_order": "antiferromagnetic", "kind_of_order_is_decided_in_this_method": false}, "notes_on_the_results": {"notes": ["Within 1.5 eV of the Fermi level the density of states, per eV and atom and averaged over about 0.1 eV, is highest (12.45) at −0.50 eV. It stays above half of that from −0.62 to −0.28 eV. Within 1.5 eV of the Fermi level it is lowest (0.15) at +1.20 eV.", "The remaining notes are on the crystal's structure and ground state.", "The crystal lies 34 meV per atom above another structure of this formula, one from the Materials Project in space group Imma.", "The magnetic order is undecided, since the lowest states are too close to rank with confidence. DFT often gives a metal weak moments that the real one lacks, so this one's may not be real.", "Spin–orbit coupling takes the ground state's density of states at the Fermi level from 1.09 to 1.88 per eV per atom. So large a change may come from a sharp peak, and is then unreliable."]}, "run_times": {"this_property": ["Our DFT code, r²SCAN single point with density of states (6 atoms, 448 k-points, 2,925-point k-mesh for the density of states, spin-polarised): 55 s on 16 vCPUs (AMD EPYC)."]}}